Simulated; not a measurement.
{"formula": "Nb2N3", "space_group": "Pnma", "property": "band gap", "method": {"name": "HSE06, without phonons or spin–orbit coupling", "program": "dft", "known_error": "In our tests HSE06 closed several narrow gaps, of up to 0.3 eV, and an optical one of 0.75 eV. A zero can also be false where the real crystal has a lower symmetry."}, "notes": ["The calculation keeps the crystal's symmetry, so it could miss a gap that needs orbitals or charges to order, or atoms to pair."], "structure": {"cell": {"a": 8.23, "b": 2.989, "c": 8.126}, "sites": [["Nb", "4c", 0.0215, 0.25, 0.1867], ["Nb", "4c", 0.1938, 0.25, 0.5045], ["N", "4c", 0.1213, 0.25, 0.9526], ["N", "4c", 0.2788, 0.25, 0.2013], ["N", "4c", 0.4537, 0.25, 0.8735]], "relaxed_in": "r²SCAN", "starting_structure": "a calculated one from the Open Quantum Materials Database"}, "values": {"band_gap_eV": 0.0}, "ground_state": {"method": "r²SCAN", "program": "dft", "energy_above_hull_meV_per_atom": 13, "band_gap_eV": 0.0, "magnetic_order": "none"}, "run_times": {"this_property": ["HSE06 single point with band energies (20 atoms, 108 k-points, bands at 8 k-points): 2.6 min on 16 vCPUs (AMD EPYC).", "HSE06 single point (20 atoms, 108 k-points): 92 s on 16 vCPUs (Intel Xeon).", "Together these used 67 vCPU-minutes."]}}